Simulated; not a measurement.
{"formula": "CrCoNi2", "space_group": "Pmmn", "property": "relaxed structure and formation energy", "method": {"name": "r²SCAN", "program": "dft", "known_error": "On magnetic metals in our tests, it missed measured formation enthalpies by 0.08 eV per atom and volumes by 2% on average. Its competing phases and elements may have used any of our builds. Put on one zero, their energies agreed within 0.13 meV per atom in nine of ten, but about one magnetic run in fifty ended in another state."}, "notes": ["A learned potential took the relaxation's first steps, and DFT finished it. No distortion of lower symmetry was looked for, except any that an order of spins or orbitals brings, so the crystal may be unstable against one.", "The hull is built from a list of measured and predicted phases of these elements, in the same method. Most of those were relaxed by a learned potential and then loosely by DFT, which in a few left the potential's cell as it was.", "In our tests the cohesive energies of 22 transition metals missed by 0.4 eV per atom on average, and a compound carries its elements' errors in proportion.", "The states at the Fermi level are averaged over about 0.1 eV.", "The formation energy is relative to antiferromagnetic bcc Cr, ferromagnetic fcc Co (lower in r²SCAN than its usual form) and ferromagnetic fcc Ni.", "Our list of phases has no other structure of this formula, so none was compared.", "r²SCAN puts the magnetic metals Cr, Fe and Co too low in energy beside many of their compounds, so one that has been made can seem unstable, most of all where that element is among its competing phases. In our tests, the formation energies of CoSb, Co₂P, Zr₂Co, HfCo₂, FeGe, FeSi and Cr₃Si lay about 0.1 to 0.2 eV per atom above measured ones, but those of Pt's alloys with Cr or Fe (CrPt₃, FePt, FePt₃ and Fe₃Pt) lay about as far below.", "r²SCAN can give a metal moments that are too large, or that the real one lacks, and can choose the wrong order."], "values": {"formation_energy_eV_per_atom": 0.084, "energy_above_hull_meV_per_atom": 96, "cohesive_energy_eV_per_atom": 4.3, "band_gap_eV": 0.0, "states_at_fermi_level_per_eV_per_atom": 0.9, "unenhanced_sommerfeld_coefficient_mJ_per_K2_per_mol_of_atoms": 2.12, "density_g_per_cm3": 8.63, "volume_Å3_per_atom": 10.99, "magnetic_order": "antiferromagnetic", "kind_of_order_is_decided_in_this_method": true, "net_moment_μB_per_formula_unit": 0.0, "dimensions_of_bonding": 3, "is_polar": false, "nearest_neighbours_Å": {"Ni–Ni": 2.46, "Co–Ni": 2.48, "Cr–Co": 2.49}, "neighbours": {"Cr": "4 Co at 2.49 Å and 8 Ni (2 at 2.49, 2 at 2.50 and 4 at 2.51 Å) [anticuboctahedron]", "Co": "8 Ni (6 at 2.48 and 2 at 2.55 Å) and 4 Cr at 2.49 Å [anticuboctahedron]", "Ni": "4 Ni (3 at 2.46 and 1 at 2.52 Å), 4 Co (3 at 2.48 and 1 at 2.55 Å) and 4 Cr (1 at 2.49, 1 at 2.50 and 2 at 2.51 Å) [anticuboctahedron]"}, "shortest_distances_of_other_pairs_Å": {"Cr–Cr": 3.5, "Co–Co": 3.53}, "lowest_mixture_of_other_formulas": [{"formula": "CoNi", "space_group": "Pmma", "share_of_atoms": 0.429, "formation_energy_eV_per_atom": -0.024, "structure_is_from": "our own calculations"}, {"formula": "CoNi8", "space_group": "I4/mmm", "share_of_atoms": 0.321, "formation_energy_eV_per_atom": -0.007, "structure_is_from": "Alexandria"}, {"formula": "Cr", "share_of_atoms": 0.25}], "energy_above_that_mixture_meV_per_atom": 96}, "structure": {"origin_choice": 2, "cell": {"a": 4.055, "b": 4.981, "c": 4.352}, "sites": [["Cr", "2a", 0.25, 0.25, 0.1612], ["Co", "2b", 0.25, 0.75, 0.1695], ["Ni", "4e", 0.25, 0.0033, 0.6599]], "relaxed_in": "r²SCAN", "before_relaxation": {"source": "a calculated one from the Alexandria database", "space_group": "Pmmn", "origin_choice": 2, "cell": {"a": 4.042, "b": 4.91, "c": 4.377}, "sites": [["Cr", "2a", 0.25, 0.25, 0.1521], ["Co", "2b", 0.25, 0.75, 0.1555], ["Ni", "4e", 0.25, 0, 0.6585]]}}, "run_times": {"relaxation_and_ground_state": ["The learned potential PET-OMat, first guess at the structure, which DFT may not use (8 atoms): 11 s on 4 vCPUs (AMD EPYC).", "r²SCAN single point, 18 runs (8 atoms): from 15 s (120 k-points, spin-polarised) to 51 s (480 k-points, spin-polarised, light settings) on 4 vCPUs (Intel Xeon), summing to 9.7 min.", "r²SCAN single point, 19 runs (spin-polarised): from 7 s (16 atoms, 252 k-points, light settings) to 45 s (16 atoms, 288 k-points, light settings) on 16 vCPUs, summing to 7.2 min.", "r²SCAN relaxation, 6 runs (spin-polarised): from 9 s (8 atoms, 360 k-points, 8 steps) to 54 s (16 atoms, 252 k-points, 5 steps) on 16 vCPUs, summing to 2.4 min.", "r²SCAN single point with band energies (16 atoms, 504 k-points, bands at 236 k-points, spin-polarised): 56 s on 16 vCPUs (Intel Xeon).", "Together these used 3.5 vCPU-hours."]}}